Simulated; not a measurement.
{"formula": "BaPd2GeSb", "space_group": "P4/nmm", "property": "Bader charges", "method": {"name": "r²SCAN, with Bader's analysis of the density", "program": "our DFT code", "known_error": "In our tests on over 100 crystals, our DFT code's and VASP's mean charges of an element differed by 0.01 e in the median, and by about 0.3 e at most, in perchlorates, where our DFT code's match a calculation with all the electrons."}, "notes": ["Sites are numbered by element in the order of the structure's list, and are given only where an element's atoms differ by 0.05 e or more.", "A Bader charge is not an oxidation state: in a salt it's usually smaller, and in an alloy it also counts how the atoms share the space.", "Our own script averages the atoms' charges, and gives any maximum of the density on a bond between two like atoms of a non-metal or metalloid to those atoms.", "Electrons between the atoms, as in an electride, count as an atom's unless the density has a maximum there.", "The values leave out spin–orbit coupling."], "values": {"mean_charges_e": {"Ba": 1.28, "Pd": -0.59, "Ge": -0.01, "Sb": -0.08}, "charges_of_unlike_sites_e": {"Pd1": -0.5, "Pd2": -0.68}, "mean_basin_volumes_Å3": {"Ba": 25.1, "Pd": 21.7, "Ge": 19.7, "Sb": 25.9}}, "structure": {"origin_choice": 2, "cell": {"a": 4.633, "c": 10.626}, "sites": [["Ba", "2c", 0.25, 0.25, 0.2594], ["Pd", "2a", 0.75, 0.25, 0], ["Pd", "2c", 0.25, 0.25, 0.6085], ["Ge", "2b", 0.75, 0.25, 0.5], ["Sb", "2c", 0.25, 0.25, 0.8701]], "relaxed_in": "r²SCAN", "starting_structure": "a calculated one from the Open Quantum Materials Database"}, "ground_state": {"method": "r²SCAN", "program": "our DFT code", "energy_above_hull_meV_per_atom": 30, "magnetic_order": "none"}, "run_times": {"this_property": ["Our DFT code, r²SCAN single point with Bader charges (10 atoms, 384 k-points): 33 s on 4 vCPUs (AMD EPYC)."]}}